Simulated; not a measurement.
{"formula": "Y2Si2O7", "space_group": "P2_1/m", "property": "pair of antisites", "of": {"defect": "Si and Y on each other's sites", "ends_as": "another defect, in which an exchanged atom lies far from the site that it was given", "charge": 0}, "method": {"name": "r²SCAN supercell, relaxed in a fixed cell", "program": "dft", "known_error": "It wasn't checked against measurement; in seven tests a larger cell changed it by up to 0.34 eV, and may change it by more where the two atoms aren't neighbours or leave their sites."}, "notes": ["Two nearby atoms of unlike elements, from among Si and Y, were exchanged in a supercell of 88 atoms that repeats every 10.4 Å, and all atoms were relaxed in the fixed cell.", "Only the neutral defect was calculated, though in a crystal with a gap a charged one may cost less.", "An element's sites are numbered in the order in which the structure lists them.", "The remaining notes are on the crystal's structure and ground state.", "A real form can lie above another if it is made at high pressure or temperature. DFT can also misrank two forms, as r²SCAN puts rutile above anatase, and hcp Co above bcc.", "The gap in r²SCAN is typically 20 to 30% too narrow, by our tests."], "caution": "Some of these results are doubtful; see the notes after them.", "values": {"energy_to_exchange_two_nearby_atoms_eV": 5.1}, "structure": {"cell": {"a": 5.039, "b": 8.074, "c": 7.342, "beta": 108.82}, "sites": [["Y", "4f", 0.2296, 0.0079, 0.2521], ["Si", "2e", 0.1532, 0.25, 0.5732], ["Si", "2e", 0.7131, 0.25, 0.1326], ["O", "2e", 0.4279, 0.25, 0.1856], ["O", "2e", 0.9288, 0.25, 0.6872], ["O", "2e", 0.9897, 0.25, 0.3354], ["O", "4f", 0.2173, 0.5847, 0.9663], ["O", "4f", 0.3305, 0.0805, 0.5934]], "relaxed_in": "r²SCAN", "starting_structure": "a calculated one from the Materials Project"}, "ground_state": {"method": "r²SCAN", "program": "dft", "energy_above_hull_meV_per_atom": 6, "magnetic_order": "none"}, "notes_on_the_results": {"notes": ["The cheapest pair is Si1–Y (3.62 Å), whose exchange takes 5.10 eV.", "The exchanged Y ends 0.8 Å and the exchanged Si ends 0.9 Å from the site that it was given, so the energy is that of what the swap turns into, and not of a plain pair of antisites. The distances that shorten by 0.4 Å or more, to under 3.6 Å, are 3 O–Si from 2.26 to 1.64 Å, 1 O–Si from 2.39 to 1.69 Å, 1 O–Y from 4.04 to 2.51 Å, 1 Si–Y from 4.17 to 3.25 Å, 1 O–Y from 3.44 to 2.86 Å, 1 O–Y from 3.72 to 3.30 Å and 16 more, which may include new bonds. Besides, 1 Si, 1 Y and 3 O move by 0.6 to 1.1 Å.", "The crystal's gap in r²SCAN is 6.00 eV, and the swap leaves 2.0 electrons in it, about 0.4 eV above the valence band. Its empty levels lie down to about 0.1 eV under the conduction band, and further filled levels lie up to about 0.2 eV above the valence band.", "A learned potential (PET-OMat) gave DFT its first guesses. It also pushed the atoms around this pair to look for other minima, and the lowest that it reached in that way led DFT to a higher form. Also relaxed: Si1–Y (3.62 Å) from a pushed guess, 0.21 eV higher; Si1–Y (3.36 Å), 0.34 eV higher; Si2–Y (3.59 Å) from its first guess, 0.36 eV higher; Si2–Y (3.59 Å) from a pushed guess, 0.43 eV higher; Si2–Y (3.45 Å), 0.46 eV higher; Si2–Y (3.14 Å), 0.54 eV higher; Si1–Y (3.18 Å), 1.15 eV higher.", "The remaining notes are on the crystal's structure and ground state.", "The crystal lies 6 meV per atom above another structure of this formula, a measured one (COD 2013549) in space group C2/m."]}, "run_times": {"this_property": ["The learned potential PET-OMat, relaxations of a supercell with an antisite pair (88 atoms, 6 defect positions): 3.4 min on 16 vCPUs (AMD EPYC).", "r²SCAN relaxation in a fixed cell, 11 runs (88 atoms, 9 k-points): from 40 s (6 steps) to 95 s (9 steps) on 16 vCPUs (AMD EPYC), summing to 10 min.", "r²SCAN single point, 21 runs (88 atoms): from 43 s to 73 s (both of those: 9 k-points, spin-polarised) on 16 vCPUs (AMD EPYC), summing to 19 min.", "r²SCAN single point, 2 runs (22 atoms): 13 s (36 k-points) and 17 s (72 k-points) on 4 vCPUs (AMD EPYC).", "Together these used 8.7 vCPU-hours.", "Its runs, timed or not, include those on the perfect crystal."]}}